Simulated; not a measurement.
{"about": "The threshold displacement energy is the least kinetic energy that one atom of a crystal has to be given for a defect to be left behind. It decides which ions and electrons damage the crystal in plasma etching, ion implantation and electron microscopy, and it depends strongly on the direction of the kick.", "case": "Si, bonded to 4 Ge, in SiGe (zinc blende structure), kicked in one direction (random direction 1, along [−1 1 0.2], 43° from pointing at a bonded neighbour)", "series": ["Displacing Si, bonded to 4 Ge, in SiGe (zinc blende structure), as the kick's direction (indexed in cubic axes) changes", "Displacing an atom A, bonded to 4 X, in crystals AX of the zinc blende structure, with the kick's direction fixed (random direction 1, along [−1 1 0.2], 43° from pointing at a bonded neighbour), as the crystal changes"], "method": "Born–Oppenheimer molecular dynamics in r²SCAN, in VASP (plane waves to 300 eV, the PAW files Si, Ge, one mean-value k-point, no spin, and Gaussian smearing of 0.1 eV), in a cell of 144 atoms at the lattice constants of r²SCAN. One atom of the relaxed crystal is given the kick, and our own velocity Verlet integrator moves the atoms on VASP's forces. Friction on the half of the atoms that lie farthest from the kick stands in for the rest of the crystal. A trajectory ends once every atom is back on a site of its own element, though not necessarily its first one, or once the damage has stopped changing. What is left is then relaxed, and counts as damage if an atom is still out of place and the cell lies over 0.5 eV above the perfect one. The kick is raised in strides of 20%, or more while no atom gets far, and the first stride that leaves damage is halved. Where an atom first went over 1.8 bonds and came back, at under two thirds of the threshold, the kicks 9.5% on either side are tried too. This ordered crystal stands in for the alloy in chips, which is random.", "limits": "The nuclei are classical and start at rest, with no thermal or zero-point motion, which would blur the threshold. The electrons stay in their lowest state without spin, so excited states and doping play no part. The cell as a whole is neutral, though a vacancy and an interstitial in it can take opposite charges. Damage counts as lasting if it's still there at the end, however small the barrier to its healing, so much of it may not survive at room temperature. A stronger kick doesn't always leave more damage, and a narrow window of damage can be missed between the kicks that were tried, or below them.", "tests_of_the_method": "The cell's size, the friction and the rules for ending a trajectory were tested without DFT, on 180 thresholds in eight classical models of Si, diamond, SiC, GaN, CdTe, quartz and MgO, against longer runs in cells of about 4,000 atoms with no friction, and with the damage relaxed in both. Of the thresholds for any damage, 60% were the same and 86% within 20%, but 8% differed by over a factor of 1.5, and those for a vacancy and an interstitial did about as well. In the same models a search in steps of 9.5% found a lower window of damage in a tenth of the cases, a median 30% lower. The PAW files' errors at short range are from two free atoms' energy in r²SCAN, in VASP at 400 eV, less that with all electrons, in PySCF. Of 24 relaxed vacancy–interstitial pairs that were drawn at random (in Al2O3, AlN, GaAs, Ge, MgO, Si3N4, SiC, SiGe, SiO2), and run for 0.5 ps at about 250 K, 24 lasted. ", "lab_check": "In tetrahedral semiconductors this method passed its check against measurements. It sets r²SCAN's least threshold for a vacancy and an interstitial, over 10 to 16 directions, against one study's least threshold for each atom, as measured by irradiation with electrons: Si in Si, 10.4 against 12.9 eV (−19%, Loferski and Rappaport, Phys. Rev. 111, 432 (1958)); Ge in Ge, 9.52 against 14.5 eV (−34%, Loferski and Rappaport, Phys. Rev. 111, 432 (1958)); C in diamond, 31.1 against 35 eV (−11%, Phys. Rev. B 14, 3690 (1976)); C in SiC (3C), 18 against 21 eV (−14%, Limoge, C. R. Physique 9, 370 (2008)); As in GaAs, 10.4 against 10 eV (+4%, Barry et al., IEEE Trans. Nucl. Sci. 37, 1726 (1990)); P in InP, 10.4 against 8 eV (+30%, Massarani and Bourgoin, Phys. Rev. B 34, 2470 (1986)); Ga in GaN, 23.7 against 19 eV (+25%, IEEE Trans. Nucl. Sci. (2002)). The median error is 19%, against a pass mark of 25%. Of the 13 pairs whose measured values differ by a factor of 1.5 or more, 11 are in the right order, against a mark of 80%, and the error in their log ratios is 32% of those ratios' size, against a mark of 50%. Our rule for an empty site was changed after InP's first results had been seen. That is 7 of the 14 atoms that were planned, and the rest were left out for their cost and their little use in chips. Indium in InP wasn't among them, as its two measurements disagree (3 to 4 eV, and 6.7), but our 10.4 eV is at least 55% over both, and with 6.7 the pairs' order would just miss its mark. Our damage may be among any element and has to last only a picosecond or less, whereas a measurement is put down to one element, and sees only defects that last far longer.", "crystal_in_r²SCAN": {"name": "SiGe (zinc blende structure)", "axes_in_which_directions_are_indexed_Å": {"a": [5.553, 0.0, 0.0], "b": [0.0, 5.553, 0.0], "c": [0.0, 0.0, 5.553]}, "volume_per_atom_Å³": 21.41, "masses_Da": {"Si": 28.08, "Ge": 72.63}, "shortest_distance_between_the_supercell's_images_Å": 16.2, "the_struck_atom's_bonds_Å": {"Ge": [2.4, 2.4, 2.4, 2.4]}, "the_struck_atom's_Bader_charge": 0.37, "mean_Bader_charges": {"Si": 0.37, "Ge": -0.37}}, "direction": {"name": "random direction 1, along [−1 1 0.2], 43° from pointing at a bonded neighbour", "unit_vector": [-0.699, 0.702, 0.137], "atoms_near_its_line": [{"element": "Ge", "ahead_Å": 0.19, "aside_Å": 2.4}, {"element": "Ge", "ahead_Å": 0.19, "aside_Å": 2.4}, {"element": "Ge", "ahead_Å": 1.75, "aside_Å": 1.64}, {"element": "Si", "ahead_Å": 3.89, "aside_Å": 0.54}, {"element": "Ge", "ahead_Å": 4.08, "aside_Å": 2.13}, {"element": "Ge", "ahead_Å": 4.08, "aside_Å": 2.14}]}, "threshold_displacement_energy_in_r²SCAN": {"for_any_lasting_damage": {"eV": 11.4, "between_eV": [10.9, 11.9]}, "for_a_vacancy_and_an_interstitial": {"eV": 11.4, "between_eV": [10.9, 11.9]}, "about": "Each is the middle of the two kicks that it lies between. The second needs an empty site: one that is left over when as many sites as possible are each given an atom of their own, within 0.8 of their shortest bond, or 0.65 for an atom of another element that has a nearer site. The second is usually sought up to three times the first, or 153 eV. The first also counts switched bonds and swapped atoms, if they cost over 0.5 eV. Either counts damage among any of the crystal's elements, and not only the struck one."}, "kicks_tried_in_r²SCAN": [{"kick_eV": 6.91, "outcome": "no damage: the crystal healed", "farthest_move_of_the_struck_atom_Å": 2.33, "most_kinetic_energy_of_another_atom_eV": 2.0, "fs": 196, "steps": 56, "drift_in_energy_as_percent_of_the_kick": 0.0}, {"kick_eV": 8.29, "outcome": "no damage: the crystal healed", "farthest_move_of_the_struck_atom_Å": 2.66, "most_kinetic_energy_of_another_atom_eV": 2.2, "fs": 237, "steps": 68, "drift_in_energy_as_percent_of_the_kick": 0.7}, {"kick_eV": 9.95, "outcome": "no damage: the crystal healed", "farthest_move_of_the_struck_atom_Å": 3.05, "most_kinetic_energy_of_another_atom_eV": 2.4, "fs": 281, "steps": 80, "drift_in_energy_as_percent_of_the_kick": 0.0}, {"kick_eV": 10.9, "outcome": "no damage: the crystal healed", "farthest_move_of_the_struck_atom_Å": 3.34, "most_kinetic_energy_of_another_atom_eV": 2.5, "fs": 456, "steps": 120, "drift_in_energy_as_percent_of_the_kick": 0.4}, {"kick_eV": 11.9, "outcome": "damage (empty sites: 1 Si; atoms between sites or sharing one: 1 Si)", "farthest_move_of_the_struck_atom_Å": 5.02, "most_kinetic_energy_of_another_atom_eV": 1.2, "stored_energy_eV": 7.02, "fs": 649, "steps": 151, "drift_in_energy_as_percent_of_the_kick": 0.2}], "course_of_the_weakest_damaging_kick_in_r²SCAN": {"kick_eV": 11.9, "columns": ["fs", "the struck atom's distance from its site, Å", "its kinetic energy, eV", "the cell's potential energy, eV"], "rows": [[3.75, 0.34, 11.22, 0.68], [5.03, 0.45, 10.72, 1.17], [7.69, 0.67, 9.42, 2.45], [12.07, 1.0, 7.39, 4.23], [16.92, 1.32, 6.7, 4.35], [25.26, 1.83, 6.23, 4.41], [36.31, 2.43, 4.36, 6.4], [55.95, 3.22, 1.56, 8.87], [83.05, 3.76, 0.5, 9.35], [122.8, 4.25, 0.44, 10.18], [187.38, 5.02, 0.05, 9.28], [276.81, 4.9, 0.05, 8.61], [415.93, 4.69, 0.1, 9.13], [619.63, 4.82, 0.04, 8.91]], "highest_potential_energy": {"eV": 10.27, "as_percent_of_the_kick": 86, "fs": 112.9, "the_struck_atom's_distance_from_its_site_Å": 4.12}, "most_kinetic_energy_of_another_atom": {"element": "Ge", "eV": 1.16, "fs": 23.6}, "closest_approaches_Å": {"Ge–Ge": 2.39, "Ge–Si": 1.9, "Si–Si": 2.28}, "error_of_the_PAW_files_for_two_free_atoms_that_close_as_percent_of_the_kick": {"Ge–Si": 0.3}}, "what_it_leaves_in_r²SCAN": {"kick_eV": 11.9, "the_struck_atom_ends": "between sites, 4.7 Å from its start", "empty_sites": [{"element": "Si", "from_the_struck_atom's_site_Å": 0.0}], "atoms_out_of_place": 1, "those_atoms": [{"atom": "the struck Si (number 0)", "moved_Å": 4.71, "nearest_site": "Ge", "from_that_site_Å": 2.35, "from_the_nearest_empty_site_or_its_periodic_image_Å": 4.71, "neighbours_Å": [["Ge", 2.51], ["Ge", 2.52], ["Ge", 2.52], ["Ge", 2.62]]}], "atoms_that_took_a_like_atom's_site": 0, "stored_energy_eV": 7.02, "stored_as_percent_of_the_kick": 59}, "energies_by_method": {"about": "Single points in VASP, without spin, on the r²SCAN structures from the kick of 11.9 eV, each less the perfect cell's energy in the same method. They show how far the methods agree on the energies behind the threshold, and aren't thresholds themselves.", "potential_energy_of_its_highest_frame": {"r²SCAN": {"eV": 10.27}, "PBEsol": {"eV": 8.55, "percent_over_r²SCAN": -16.8}, "RPBE": {"eV": 8.94, "percent_over_r²SCAN": -13.0}, "HSE06": {"eV": 10.56, "percent_over_r²SCAN": 2.8}, "with_other_settings": {"r²SCAN on four k-points": {"eV": 10.22, "percent_over_r²SCAN": -0.5}, "r²SCAN at 500 eV, with the PAW files Si_GW, Ge_d_GW": {"eV": 10.23, "percent_over_r²SCAN": -0.4}}, "the_methods_agree_on_its_sign": true}, "energy_stored_in_the_relaxed_damage": {"r²SCAN": {"eV": 7.02}, "PBEsol": {"eV": 5.49, "percent_over_r²SCAN": -21.8}, "RPBE": {"eV": 5.64, "percent_over_r²SCAN": -19.7}, "HSE06": {"eV": 7.22, "percent_over_r²SCAN": 2.8}, "with_other_settings": {"r²SCAN on four k-points": {"eV": 7.07, "percent_over_r²SCAN": 0.8}, "r²SCAN at 500 eV, with the PAW files Si_GW, Ge_d_GW": {"eV": 7.01, "percent_over_r²SCAN": -0.2}}, "the_methods_agree_on_its_sign": true}, "spin": "In r²SCAN, a start from parallel moments on the atoms around the damage finds no lower state with spin."}, "projectiles_from_r²SCAN's_threshold_for_any_damage": {"about": "The least energy with which each could hand a free atom of this element 11.4 eV, in one head-on collision. These aren't a real ion's thresholds: it loses energy on its way in and pushes on several atoms at once, but in a compound can hand on more by way of another element's atom.", "ions_eV": {"H": 85.2, "He": 26.1, "B": 14.2, "F": 11.8, "Ar": 11.8, "As": 14.4, "Xe": 19.6}, "electron_keV": 129.0}, "further_tests": ["In one r²SCAN trajectory at about 240 K, the relaxed damage from the kick of 11.9 eV was still there after 0.5 ps."], "structures": {"about": "Lengths are in Å, positions are Cartesian, and atoms are counted from 0.", "primitive_cell": {"symbols": ["Si", "Ge"], "cell": [[0.0, 2.7765, 2.7765], [2.7765, 0.0, 2.7765], [2.7765, 2.7765, 0.0]], "positions": [[5.5531, 2.7765, 2.7765], [1.3883, 1.3883, 1.3883]]}, "struck_atom_of_the_primitive_cell": 0, "supercell_in_primitive_vectors": [[-5, 2, 2], [-2, 5, -1], [2, 1, -5]], "struck_atom_of_the_supercell": {"number": 0, "starts_at": [19.436, -8.33, 0.0]}, "supercell_after_the_kick_of_11.9_eV": {"symbols": ["Si", "Ge", "Si", "Ge", "Si", "Ge", "Si", "Ge", "Si", "Ge", "Si", "Ge", "Si", "Ge", "Si", "Ge", "Si", "Ge", "Si", "Ge", "Si", "Ge", "Si", "Ge", "Si", "Ge", "Si", "Ge", "Si", "Ge", "Si", "Ge", "Si", "Ge", "Si", "Ge", "Si", "Ge", "Si", "Ge", "Si", "Ge", "Si", "Ge", "Si", "Ge", "Si", "Ge", "Si", "Ge", "Si", "Ge", "Si", "Ge", "Si", "Ge", "Si", "Ge", "Si", "Ge", "Si", "Ge", "Si", "Ge", "Si", "Ge", "Si", "Ge", "Si", "Ge", "Si", "Ge", "Si", "Ge", "Si", "Ge", "Si", "Ge", "Si", "Ge", "Si", "Ge", "Si", "Ge", "Si", "Ge", "Si", "Ge", "Si", "Ge", "Si", "Ge", "Si", "Ge", "Si", "Ge", "Si", "Ge", "Si", "Ge", "Si", "Ge", "Si", "Ge", "Si", "Ge", "Si", "Ge", "Si", "Ge", "Si", "Ge", "Si", "Ge", "Si", "Ge", "Si", "Ge", "Si", "Ge", "Si", "Ge", "Si", "Ge", "Si", "Ge", "Si", "Ge", "Si", "Ge", "Si", "Ge", "Si", "Ge", "Si", "Ge", "Si", "Ge", "Si", "Ge", "Si", "Ge", "Si", "Ge"], "cell": [[11.1062, -8.3296, -8.3296], [11.1062, -8.3296, 8.3296], [-11.1062, -8.3296, 8.3296]], "positions": [[16.74, -5.61, 2.74], [15.36, -9.74, -1.41], [19.4, -11.12, 2.78], [15.33, -12.46, 1.37], [19.43, -13.89, 5.56], [15.25, -15.27, 4.17], [22.24, -11.13, 5.56], [18.05, -12.51, 4.18], [19.44, -16.66, 8.33], [15.26, -18.02, 6.96], [13.92, -5.57, -2.78], [9.72, -6.94, -4.17], [13.85, -8.42, -0.09], [9.73, -9.71, -1.38], [16.81, -5.65, -0.1], [12.5, -6.94, -1.41], [13.92, -11.11, 2.76], [9.72, -12.5, 1.39], [16.8, -8.44, 2.69], [12.49, -9.74, 1.39], [13.85, -13.9, 5.57], [9.72, -15.25, 4.16], [16.66, -11.13, 5.56], [12.51, -12.49, 4.15], [19.53, -8.43, 5.63], [15.31, -9.71, 4.15], [13.84, -16.65, 8.34], [9.41, -17.92, 7.05], [16.65, -13.89, 8.33], [12.42, -15.28, 6.96], [19.44, -11.12, 8.34], [15.25, -12.51, 6.95], [13.85, -19.42, 11.09], [9.71, -20.82, 9.74], [11.11, -5.56, -0.01], [6.94, -6.94, -1.38], [8.33, -11.1, 2.77], [4.15, -12.48, 1.39], [11.11, -8.33, 2.77], [6.94, -9.71, 1.38], [13.88, -5.58, 2.75], [9.72, -6.95, 1.38], [8.3, -13.87, 5.53], [4.23, -15.29, 4.19], [11.13, -11.1, 5.53], [6.94, -12.48, 4.14], [13.91, -8.34, 5.54], [9.72, -9.72, 4.16], [16.66, -5.56, 5.59], [12.5, -6.96, 4.17], [10.99, -13.95, 8.37], [7.31, -15.46, 7.05], [13.86, -11.13, 8.34], [9.75, -12.51, 6.89], [16.65, -8.33, 8.34], [12.51, -9.72, 6.93], [10.98, -16.61, 11.03], [7.3, -17.93, 9.53], [13.85, -13.89, 11.1], [9.39, -15.43, 9.55], [5.54, -8.33, 2.77], [1.31, -9.7, 1.38], [8.33, -5.56, 2.77], [4.14, -6.94, 1.39], [11.1, -2.78, 2.78], [6.94, -4.18, 1.39], [5.55, -11.1, 5.53], [1.41, -12.51, 4.17], [8.34, -8.32, 5.54], [4.14, -9.72, 4.15], [11.11, -5.55, 5.55], [6.94, -6.94, 4.16], [8.42, -11.03, 8.24], [4.22, -12.52, 6.95], [11.14, -8.32, 8.33], [6.93, -9.7, 6.92], [13.86, -5.52, 8.33], [9.72, -6.94, 6.95], [8.42, -13.88, 11.11], [4.16, -15.38, 9.61], [11.12, -11.1, 11.11], [7.04, -12.42, 9.64], [13.91, -8.33, 11.12], [9.75, -9.69, 9.72], [11.12, -13.88, 13.89], [7.05, -15.36, 12.58], [5.55, -2.78, 2.77], [1.33, -4.2, 1.38], [8.33, 0.0, 2.78], [4.15, -1.41, 1.38], [2.75, -8.33, 5.53], [-1.36, -9.77, 4.14], [5.55, -5.55, 5.55], [1.33, -6.96, 4.13], [8.35, -2.79, 5.54], [4.16, -4.18, 4.15], [2.81, -11.12, 8.32], [-1.38, -12.5, 6.94], [5.54, -8.32, 8.32], [1.4, -9.73, 6.94], [8.33, -5.54, 8.33], [4.15, -6.94, 6.92], [10.97, -2.69, 8.31], [6.94, -4.16, 6.93], [5.56, -11.07, 11.1], [1.39, -12.49, 9.7], [8.33, -8.32, 11.1], [4.14, -9.7, 9.72], [11.12, -5.56, 11.1], [6.93, -6.93, 9.71], [8.33, -11.09, 13.9], [4.09, -12.43, 12.55], [11.11, -8.33, 13.87], [6.95, -9.7, 12.51], [8.33, -13.89, 16.67], [4.14, -15.27, 15.29], [5.55, 2.79, 2.77], [1.41, 1.39, 1.4], [2.81, -2.78, 5.55], [-1.38, -4.13, 4.21], [5.67, 0.03, 5.61], [1.41, -1.39, 4.17], [0.03, -8.34, 8.35], [-4.18, -9.75, 6.97], [2.81, -5.54, 8.33], [-1.36, -6.94, 6.97], [5.67, -2.71, 8.37], [1.41, -4.16, 6.94], [2.75, -8.33, 11.14], [-1.38, -9.72, 9.72], [5.55, -5.55, 11.11], [1.41, -6.93, 9.72], [2.68, -11.04, 13.95], [-1.39, -12.51, 12.48], [5.54, -8.32, 13.89], [1.31, -9.68, 12.53], [5.54, -11.1, 16.67], [1.31, -12.46, 15.31], [0.0, -2.79, 8.32], [-4.16, -4.15, 6.96], [0.01, -5.55, 11.1], [-4.17, -6.95, 9.72], [-0.13, -8.35, 13.96], [-4.16, -9.74, 12.49]]}}, "run_times": ["r²SCAN relaxation of the crystal's own cell in VASP (2 atoms): 33 s on 16 vCPUs (AMD EPYC).", "r²SCAN relaxation in VASP (144 atoms): 229 s on 32 vCPUs (AMD EPYC).", "a leg of a r²SCAN trajectory in VASP, 8 runs (144 atoms): 652 to 3,714 s each on 32 vCPUs (AMD EPYC, Intel Xeon).", "r²SCAN relaxation after a trajectory, in VASP (144 atoms): 742 s on 32 vCPUs (AMD EPYC).", "single points in VASP (r²SCAN, PBEsol, RPBE), 3 runs (144 atoms): 121 to 171 s each on 32 vCPUs (AMD EPYC).", "single point in VASP (r²SCAN), 7 runs (144 atoms): 167 to 893 s each on 32 vCPUs (AMD EPYC, Intel Xeon).", "single points in VASP (r²SCAN, HSE06), 3 runs (144 atoms): 984 to 1,329 s each on 32 vCPUs (AMD EPYC, Intel Xeon).", "r²SCAN single point in VASP, with Bader's charges by critic2 (144 atoms): 173 s on 32 vCPUs (AMD EPYC)."]}